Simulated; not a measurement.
{"material": "amorphous Si₇₄Al₂₆ oxide", "family": "silicate glasses and oxynitrides", "design": {"base": "Si", "second": "Al", "second_percent": 26, "third": null, "third_percent": 0, "fourth": null, "fourth_percent": 0, "nitrogen": 0}, "nominal_atomic_percent": {"Al": 9.06, "O": 65.16, "Si": 25.78}, "method": "One cell of this glass, which learned potentials quenched from the melt and DFT then relaxed. One cell's values scatter about the glass's. Springs kept the hot anions from pairing. So fast a quench leaves more disorder than a real glass has, and the composition may really crystallise or unmix. VASP then calculated the cells in r²SCAN+rVV10 at one k-point, without spin. A cell counts as relaxed if no force is over 0.15 eV/Å. A learned potential proposes how the ions follow a strain or a field, and directions in which it slides are pinned. That can leave one cell's modulus a fifth too high. The moduli are Voigt's averages, an upper bound. Neighbours are counted within 1.32 times the cation's usual distance to its three nearest anions, and their means are over the cations. The mean bond length averages each kind of bond's median. The formation energy is from the elements' crystals and molecules, whose runs had their own cutoff and k-meshes, with no correction. The electrons' responses are plain r²SCAN's. The spectrum is of independent electrons on a finer mesh, with the empty bands raised by HSE06's shift. Tauc's line is fitted where α is 30,000 to 200,000 per cm, and no gap is given where it ends well below the cells' lowest transitions. The index is at 633 nm, from ε∞ in a finite field, with that spectrum's dispersion.", "check_against_measurements": {"summary": "Against measurements on dense films and bulk glasses of oxides and oxynitrides, this method's mean error, and its root-mean-square error in a change, were: density 1% low and 5% (45 cases); Young's modulus 18% low and 21% (29 cases); index 1% high and 3% (34 cases); dielectric constant κ 3% low and 37% (76 cases); Tauc gap 13% low and 23% (31 cases, and 1 with no value). Over amorphous materials of all sorts, they were 1% high and 2% for 50 bond lengths, and 1% high and 13% for 53 coordination numbers. No formation energy or thermal conductivity was compared.", "properties": {"density": {"bar": "met", "least_change_taken_as_resolved": "12%"}, "Young's modulus": {"bar": "missed, with an error in a change of 21% (23% among films), against a bar of 11% and 64% for predicting no change", "least_change_taken_as_resolved": "26%"}, "refractive index": {"bar": "missed, with an error in a change of 4.1% among films, against a bar of 3.5% and 19% for predicting no change", "least_change_taken_as_resolved": "7%"}, "dielectric constant κ": {"bar": "missed, with an error in a change of 37% (45% among films), against a bar of 15% and 90% for predicting no change", "least_change_taken_as_resolved": "57%"}, "Tauc gap": {"bar": "missed, with an error in a change of 23%, against a bar of 9% and 39% for predicting no change", "least_change_taken_as_resolved": "26%"}, "mean bond length": {"bar": "missed, with an error in a change of 2.7% among films, against a bar of 2% and 22% for predicting no change", "least_change_taken_as_resolved": "4%"}, "mean coordination number": {"bar": "missed, with an error in a change of 13% (15% among films), against a bar of 10% and 69% for predicting no change", "least_change_taken_as_resolved": "17%"}}}, "atoms_in_the_cell": {"Al": 8, "O": 64, "Si": 26}, "density_g_per_cm3": 2.371, "youngs_modulus_gpa": 77.917, "mean_coordination": 4.0, "mean_bond_length_angstrom": 1.65, "formation_energy_ev_per_atom": -2.972, "static_dielectric_constant": 4.364, "refractive_index": 1.504, "tauc_gap_ev": 6.699, "bulk_modulus_gpa": 49.719, "shear_modulus_gpa": 31.448, "electronic_dielectric_constant": 2.236, "hse06_gap_between_levels_at_gamma_ev": 6.172, "failures": [], "structure_from_the_learned_potential": {"cubic_cell_side_angstrom": 11.143, "positions_angstrom": {"Al": [[1.675, 5.223, 7.645], [5.232, 9.452, 9.527], [11.004, 10.042, 8.431], [8.712, 6.302, 2.479], [8.551, 8.013, 5.119], [10.743, 7.748, 3.534], [1.083, 1.306, 8.742], [3.835, 10.011, 5.626]], "O": [[2.4, 2.382, 1.637], [10.456, 1.193, 0.601], [10.129, 9.145, 4.501], [9.421, 6.718, 4.164], [11.141, 4.942, 7.618], [2.247, 3.593, 3.996], [9.827, 7.745, 1.971], [0.902, 7.198, 0.617], [2.707, 6.796, 8.081], [2.765, 1.044, 8.652], [3.741, 9.234, 8.642], [4.758, 9.552, 4.299], [8.78, 2.021, 2.726], [8.544, 0.069, 4.489], [5.007, 6.975, 4.057], [7.219, 8.499, 4.192], [11.014, 0.571, 5.087], [2.228, 5.677, 5.993], [4.735, 2.677, 9.145], [6.262, 4.365, 0.289], [5.169, 2.598, 1.901], [7.911, 2.536, 5.191], [3.839, 1.011, 10.991], [1.694, 5.032, 1.919], [10.728, 9.528, 0.364], [0.416, 11.124, 9.781], [3.293, 7.35, 1.497], [2.616, 4.243, 8.714], [10.524, 0.083, 2.737], [0.537, 0.245, 7.405], [1.059, 8.83, 8.143], [4.116, 1.839, 4.342], [5.454, 6.867, 0.048], [5.098, 5.234, 9.225], [6.796, 1.704, 7.404], [1.212, 7.308, 3.208], [3.737, 4.037, 11.14], [6.627, 4.174, 6.877], [4.569, 9.27, 11.099], [4.767, 0.022, 6.527], [8.336, 8.025, 6.81], [9.754, 4.547, 9.796], [1.95, 1.974, 5.99], [0.089, 2.868, 2.563], [6.769, 8.794, 9.018], [9.793, 7.214, 10.476], [7.091, 5.943, 2.81], [7.215, 10.365, 7.114], [7.616, 5.975, 9.934], [3.997, 3.586, 6.196], [3.975, 0.347, 2.299], [9.09, 5.387, 1.054], [1.665, 11.096, 0.959], [5.708, 4.5, 4.507], [4.629, 5.085, 2.247], [9.011, 3.28, 7.53], [2.205, 10.536, 5.456], [4.852, 6.052, 6.523], [3.238, 8.319, 6.341], [0.073, 2.637, 8.852], [5.683, 8.47, 2.086], [5.382, 0.138, 9.006], [6.412, 1.024, 3.484], [9.349, 9.687, 8.518]], "Si": [[2.952, 0.912, 1.179], [7.647, 2.917, 6.761], [7.876, 1.465, 3.978], [4.936, 1.447, 3.016], [6.062, 0.284, 7.402], [1.855, 6.682, 1.844], [5.643, 5.647, 3.375], [6.133, 5.645, 10.415], [7.938, 9.135, 7.929], [9.066, 5.733, 10.625], [1.606, 3.511, 2.507], [3.075, 2.778, 5.127], [1.222, 0.524, 5.942], [10.061, 10.772, 4.221], [3.983, 4.081, 9.514], [5.699, 8.436, 3.696], [0.21, 11.009, 0.253], [4.132, 1.22, 9.433], [3.382, 6.66, 6.462], [10.27, 3.852, 8.428], [4.687, 8.0, 0.911], [4.925, 3.976, 1.112], [5.303, 4.552, 6.062], [2.575, 8.442, 7.982], [10.252, 1.628, 2.162], [10.613, 7.924, 0.515]]}}, "structure_relaxed_by_dft": {"cubic_cell_side_angstrom": 11.132, "positions_angstrom": {"Al": [[1.674, 5.221, 7.628], [5.239, 9.444, 9.533], [10.993, 10.039, 8.422], [8.701, 6.296, 2.483], [8.553, 7.993, 5.116], [10.734, 7.735, 3.537], [1.088, 1.304, 8.719], [3.83, 10.012, 5.617]], "O": [[2.395, 2.375, 1.636], [10.441, 1.193, 0.6], [10.113, 9.128, 4.507], [9.412, 6.701, 4.154], [11.128, 4.957, 7.603], [2.249, 3.597, 3.99], [9.824, 7.736, 1.97], [0.909, 7.201, 0.61], [2.698, 6.788, 8.072], [2.767, 1.035, 8.637], [3.76, 9.212, 8.64], [4.774, 9.557, 4.304], [8.761, 2.004, 2.721], [8.53, 0.067, 4.5], [4.997, 6.976, 4.052], [7.226, 8.483, 4.187], [10.998, 0.578, 5.074], [2.229, 5.679, 5.975], [4.736, 2.672, 9.129], [6.249, 4.366, 0.29], [5.156, 2.59, 1.905], [7.905, 2.543, 5.184], [3.836, 1.013, 10.979], [1.684, 5.026, 1.907], [10.707, 9.523, 0.353], [0.412, 11.126, 9.763], [3.298, 7.338, 1.498], [2.615, 4.239, 8.694], [10.507, 0.07, 2.733], [0.541, 0.236, 7.39], [1.064, 8.829, 8.149], [4.1, 1.831, 4.346], [5.451, 6.874, 0.041], [5.091, 5.233, 9.214], [6.804, 1.689, 7.394], [1.215, 7.306, 3.203], [3.727, 4.023, 11.124], [6.621, 4.166, 6.88], [4.555, 9.282, 11.099], [4.751, 0.036, 6.525], [8.321, 7.995, 6.807], [9.757, 4.543, 9.786], [1.939, 1.981, 5.991], [0.087, 2.856, 2.572], [6.771, 8.774, 9.032], [9.788, 7.207, 10.456], [7.078, 5.939, 2.798], [7.191, 10.326, 7.106], [7.613, 5.968, 9.921], [3.991, 3.588, 6.202], [3.966, 0.335, 2.302], [9.083, 5.39, 1.056], [1.661, 11.075, 0.954], [5.696, 4.5, 4.509], [4.609, 5.077, 2.248], [9.004, 3.281, 7.527], [2.202, 10.533, 5.431], [4.853, 6.058, 6.526], [3.24, 8.323, 6.341], [0.089, 2.64, 8.819], [5.684, 8.467, 2.085], [5.381, 0.134, 9.0], [6.398, 1.021, 3.497], [9.34, 9.679, 8.502]], "Si": [[2.947, 0.905, 1.179], [7.644, 2.913, 6.758], [7.863, 1.461, 3.982], [4.924, 1.439, 3.022], [6.055, 0.276, 7.394], [1.858, 6.674, 1.84], [5.631, 5.641, 3.37], [6.128, 5.646, 10.402], [7.929, 9.108, 7.928], [9.064, 5.725, 10.612], [1.601, 3.507, 2.504], [3.069, 2.783, 5.128], [1.218, 0.53, 5.927], [10.043, 10.757, 4.221], [3.978, 4.075, 9.498], [5.703, 8.434, 3.694], [0.206, 11.001, 0.243], [4.133, 1.214, 9.421], [3.381, 6.663, 6.452], [10.266, 3.857, 8.412], [4.682, 8.002, 0.912], [4.913, 3.966, 1.113], [5.299, 4.552, 6.066], [2.579, 8.437, 7.986], [10.237, 1.621, 2.163], [10.602, 7.919, 0.51]]}}, "run_times": ["melt and quench on the learned potential PET-MAD-S 1.6 (with VASP's single points, to correct its pressure) (103 atoms): 8,175 s on 4 vCPUs (AMD EPYC).", "r²SCAN+rVV10 relaxation in VASP, 6 runs (98 to 103 atoms): 232 to 566 s each on 16 vCPUs (AMD EPYC, Intel Xeon).", "r²SCAN response to a field in VASP, 4 runs (98 to 103 atoms): 997 to 1,367 s each on 16 vCPUs (AMD EPYC, Intel Xeon).", "r²SCAN+rVV10 force constants in VASP, 4 runs (98 to 103 atoms): 367 to 574 s each on 16 vCPUs (AMD EPYC, Intel Xeon).", "r²SCAN+rVV10 elastic constants in VASP, 6 runs (98 to 103 atoms): 720 to 1,026 s each on 16 vCPUs (AMD EPYC, Intel Xeon).", "HSE06 levels in VASP, 4 runs (98 to 103 atoms): 103 to 165 s each on 16 vCPUs (AMD EPYC, Intel Xeon).", "r²SCAN optical spectrum in VASP, 4 runs (98 to 103 atoms): 355 to 696 s each on 16 vCPUs (AMD EPYC, Intel Xeon).", "melt and quench on the learned potential PET-MAD-S 1.6, 5 runs (98 to 103 atoms): 3,078 to 7,748 s each on 4 vCPUs (AMD EPYC, Intel Xeon).", "r²SCAN response to a field in VASP (again, by damped steps, as the Born charges had missed their sum rule), 3 runs (98 to 103 atoms): 985 to 2,773 s each on 16 vCPUs (AMD EPYC, Intel Xeon)."]}